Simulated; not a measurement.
{"formula": "LiMn(AsO4)(CO3)", "space_group": "P2_1", "property": "effective masses", "method": {"name": "r²SCAN+U without spin–orbit coupling or phonons, as the bare bands' conductivity masses, averaged over each edge's carriers at 300 K", "program": "The DFT code and BoltzTraP2 26.3.1"}, "notes": ["A carrier's mass is the harmonic mean over directions.", "The distance to the next band is the least at one k-point, among the states within 0.1 eV of the edge.", "The moments are held in their order, which a real crystal may have lost at 300 K. Another order, even of nearly the same energy, can halve or double a heavy mass.", "Values are capped at 50 mₑ. A heavier mass is only rough, and the interpolation's noise can make it far too light.", "These masses can depend strongly on the U, and with the same U two codes differed by a quarter in one of our tests. Real carriers in such a crystal may hop as small polarons, which are left out.", "Coordinates of k are in the reciprocal axes of the conventional cell.", "The remaining notes are on the crystal's structure and ground state.", "In our tests on oxides, the gap in r²SCAN with a U missed measured ones by 0.5 eV on average, and was about as often too wide as too narrow.", "r²SCAN+U can choose the wrong magnetic order, or give one to a crystal that really has none."], "caution": "Some of these results are doubtful; see the notes after them.", "values": {"electron_mass_mₑ": 0.93, "electron_masses_by_direction_mₑ": {"along b": 0.31, "at 16° from the normal to the ab plane": "over 50", "at 16° from a": "over 50"}, "electron_density_of_states_mass_mₑ": 5.2, "effective_density_of_conduction_states_at_300_K_per_cm3": 3e+20, "conduction_bottom_at": "Γ", "distance_to_the_next_conduction_band_of_its_spin_eV": 0.3, "hole_mass_mₑ": 9.2, "hole_masses_by_direction_mₑ": {"along b": 5.0, "along c": 14, "normal to the bc plane": 18}, "hole_density_of_states_mass_mₑ": 13, "effective_density_of_valence_states_at_300_K_per_cm3": 1.2e+21, "valence_top_at": "near k = (0.34, 0.04, 0.19)", "distance_to_the_next_valence_band_of_its_spin_eV": 0.02}, "structure": {"cell": {"a": 5.192, "b": 6.316, "c": 8.543, "beta": 93.55}, "sites": [["Li", "2a", 0.2282, 0, 0.3093], ["Mn", "2a", 0.2084, 0.6936, 0.8287], ["C", "2a", 0.2807, 0.7102, 0.5588], ["As", "2a", 0.2783, 0.1898, 0.9292], ["O", "2a", 0.0528, 0.6926, 0.617], ["O", "2a", 0.1327, 0.1804, 0.1], ["O", "2a", 0.1885, 0.3954, 0.8137], ["O", "2a", 0.1972, 0.987, 0.8102], ["O", "2a", 0.3204, 0.7488, 0.4228], ["O", "2a", 0.3992, 0.6983, 0.0235], ["O", "2a", 0.4623, 0.6897, 0.6735]], "relaxed_in": "r²SCAN+U (U = 1.7 eV on Mn)", "starting_structure": "a calculated one from the Alexandria database"}, "ground_state": {"method": "r²SCAN+U", "program": "dft", "energy_above_hull_meV_per_atom": 50, "magnetic_order": "antiferromagnetic"}, "notes_on_the_results": {"notes": ["Electrons, whose edge lies at Γ: 0.31 mₑ along b, 100 at 16° from the normal to the ab plane and 210 at 16° from a, with a harmonic mean of 0.93. Their density-of-states mass, with all bands and valleys, is 5.20 mₑ. At the edge's own wavevector, the next band of its spin lies 0.47 eV higher. Among the states within 0.1 eV of the edge, that vertical distance falls to about 0.30 eV.", "The valence band comes within 0.02 eV of its top at Γ too.", "HSE06 puts the valence top at zone-boundary point k = (0.5, 0, 0), so the holes' masses may differ from these.", "The remaining notes are on the crystal's structure and ground state.", "In rougher runs, whose k-points may differ, another magnetic order lies only 0.2 meV per Mn above the one that is given, and has a gap in r²SCAN+U that is about 0.3 eV wider."], "on_the_method": {"known_error": "We have no test on magnets or on bands as narrow as its holes', whose masses depend strongly on the functional and the U, and whose real carriers often hop as small polarons."}}, "run_times": {"this_property": ["r²SCAN+U single point with band energies, 6 runs (22 atoms, 126 k-points, spin-polarised): from 49 s (bands at 1 k-point) to 3.0 min (bands at 320 k-points) on 16 vCPUs (Intel Xeon), summing to 11 min.", "BoltzTraP2, band interpolation and Boltzmann transport (22 atoms, 16 bands, 619 irreducible k-points): 10 s on 4 vCPUs (AMD EPYC).", "Together these used 3.0 vCPU-hours."]}}